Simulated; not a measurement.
{"formula": "BiMg2SbO6", "space_group": "R3", "property": "band gap under pressure", "method": {"name": "r²SCAN, from cells of slightly less and more volume with the shape and atoms relaxed, at 0 K", "program": "dft", "known_error": "In our tests of r²SCAN on nine mostly stiff crystals without moments, the gap's dE/d ln V was on average 1.0 eV from the measured one and its dE/dP 7 meV per GPa, though a soft crystal's error per GPa can be many times that."}, "notes": ["The slopes leave out spin–orbit coupling, which can change them.", "The remaining notes are on the crystal's structure and ground state.", "With spin–orbit coupling a gap in r²SCAN is usually too narrow, so it needn't be nearer the real one than the gap without."], "caution": "Some of these results are doubtful; see the notes after them.", "structure": {"cell": {"a": 5.369, "c": 14.557}, "sites": [["Bi", "3a", 0, 0, 0], ["Mg", "3a", 0, 0, 0.2142], ["Mg", "3a", 0, 0, 0.7261], ["Sb", "3a", 0, 0, 0.5196], ["O", "9b", 0.0004, 0.344, 0.7901], ["O", "9b", 0.0754, 0.7097, 0.2788]], "relaxed_in": "r²SCAN", "starting_structure": "a calculated one from the Alexandria database"}, "values": {"gap_slope_with_pressure_meV_per_GPa": -5.5, "gap_slope_with_log_volume_eV": 0.73, "least_direct_gap_slope_with_log_volume_eV": 0.98, "hydrostatic_bulk_modulus_GPa": 133}, "ground_state": {"method": "r²SCAN", "program": "dft", "energy_above_hull_meV_per_atom": 48, "band_gap_eV": 2.93, "band_gap_with_spin_orbit_eV": 2.68, "magnetic_order": "none"}, "notes_on_the_results": {"notes": ["With 2% less and more volume (steps of 0.02 in ln V), and the shape and atoms relaxed, the pressure changes by +2.76 and −2.57 GPa, which is a bulk modulus of 133 GPa. Each 1% of volume changes a by 0.27% and c by 0.47%.", "The r²SCAN gap changes by −18 meV when squeezed and by +11 meV when stretched, so dE/d ln V is 0.73 eV and dE/dP is −5.5 meV per GPa. The two sides differ, so that slope is rough.", "The least direct gap changes by −23 meV when squeezed and by +16 meV when stretched, so its dE/d ln V is 0.98 eV and its dE/dP is −7.4 meV per GPa.", "A slope of under 1 eV in the volume is within the method's error, so even its sign is unsure.", "The remaining notes are on the crystal's structure and ground state.", "Without spin–orbit coupling, a wide gap in r²SCAN of an oxide of Bi is typically within about 10% of the measured edge of absorption."]}, "run_times": {"this_property": ["r²SCAN relaxation in a fixed cell, 5 runs (10 atoms, 7×7×7 k-mesh): from 9 s (3 steps) to 19 s (6 steps) on 16 vCPUs (AMD EPYC), summing to 66 s.", "r²SCAN single point with band energies, 3 runs (10 atoms, 98 k-points): from 11 s to 12 s (both of those: bands at 53 k-points) on 4 vCPUs (AMD EPYC), summing to 34 s.", "Together these used 20 vCPU-minutes."]}}